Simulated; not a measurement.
{"film": "amorphous In–Ga–Zn oxide (In:Ga:Zn = 5:1:6)", "defect": "one H in an oxygen vacancy", "method": "Plane-wave PAW DFT in VASP 6.6.1, with the potentials In_d, Ga_d_GW, Zn, O and H, at 450 eV, in a periodic amorphous cell of about 72 metal atoms, made self-consistent at the one k-point (¼, ¼, ¼). Each run begins with a rough one in PBEsol, which in a charged cell gives a BRMIX warning, as it starts from neutral atoms. Every run is a single point at a structure that r²SCAN relaxed in our DFT code, in a cell that a learned potential had quenched. A defect's structure is a minimum from a search about one site. It needn't be the lowest there, nor its charge the stable one. The cell has one defect for about 100 O, and a uniform background cancels any charge. Its O are matched to the perfect film's by the least movement, which also names any vacant site, and a distance from the defect is from the nearest of that site and its H. r²SCAN and LAK are meta-GGAs, and HSE06 is a screened hybrid. A shift is a core electron's binding energy, as XPS sees it, less its element's mean in the perfect cell. An initial-state shift has no hole, and is that of the depth of r²SCAN's 1s level, for the metals too. A shift with the hole comes from the cost in total energy of taking an electron from one atom's O 1s, In 3d, Ga 2p or Zn 2p shell and out of the cell, while the valence electrons relax, without spin, and the atoms and the other core electrons are held. That cost less the 1s level's depth is set against its mean over eight O, or two atoms of that metal, drawn at random from the perfect cell, and the difference is added to the initial-state shift. A defect's cell is aligned with the perfect one on the levels of the half of the atoms that lie furthest from the defect. The atoms described are any hydroxyl's O, the nearest metal to any H on metal and, where electrons are trapped, the nearby metal or pair of metals whose spheres gain most s electrons in r²SCAN. Beside an H, those must also match the metals that hold the electrons in our DFT code. If that leaves no O or no metal, the most changed one is added, which is that within 4 Å whose 1s level the defect moves most, up or down. In, Ga and Zn count as bonded to O within 2.65, 2.35 and 2.5 Å, and to H within 2.45, 2.2 and 2.25, and H to O within 1.3.", "film's_making": "The film is modelled by 7 cubic, periodic and stoichiometric cells of 162 atoms, with no surface and no hydrogen of their own. A learned potential cooled each from a melt, at 10 K/ps from 1,900 to 700 K, at no pressure. 1 more of this film's cells was dropped for beginning to crystallise. r²SCAN relaxed the cells to zero pressure, though a cube keeps a shear stress of about 1 GPa, and aged them: it put a vacancy (neutral, and +2) or a proton at each O, or a hydride beside each metal atom, relaxed, undid that and relaxed again, and kept any form that was over 0.04 eV lower with no O–O or metal–metal bond. A wider search can still find lower ones. A sputtered or ALD film isn't made so, and its structure may differ.", "known_errors": "An initial-state shift can have the wrong sign beside a defect: in our first 450 or so defects, r²SCAN's hole added 0.4 to 1.0 eV at a hydroxyl, and took 0.3 to 1.0 eV from a metal with trapped electrons, 0.2 ± 0.1 from a hydride's metal and 0.1 ± 0.2 from an O beside a vacancy. Beside a charged defect that was alone, with no free carriers, the shifts would be roughly 0.2 eV higher for each positive charge and lower for each negative one, which can be 100% of them, and that isn't added. The few drawn atoms leave the zero of the shifts with a hole unsure by about 0.04 eV, or 8% of a shift of 0.5 eV. In five defects' cells, a cutoff of 600 eV or four k-points moved r²SCAN's shifts by at most 0.01 eV, or 2% of their mean size. Between gases, such shifts were within about 5% of those of PySCF with all electrons, though each metal had only two or three gases. No larger cell was tried, and no second code has repeated a film.", "lab_check": "Against hydroxyls' measured O 1s shifts in eight crystalline hydroxides and oxyhydroxides, r²SCAN's were 14% (0.16 eV) off on average, mostly too small, which passes our bar of 25%. LAK's and HSE06's were 12% off. In amorphous InGaZnO₄, ZnGa₂O₄ and ZnAl₂O₄, seven separations of O 1s from a metal's line, less the same in that metal's own oxide, were 92% (0.23 eV) off in r²SCAN, which misses that bar, though the sources themselves scatter by 0.1 to 0.3 eV. The shifts of metal–metal bonds in GaSe and InSe had the right sign and were 33% too small, but are too few for a test. No shift at a vacancy or a hydride was checked.", "series": "XPS shifts: single H atoms in oxygen vacancies in amorphous In–Ga–Zn oxide (In:Ga:Zn = 5:1:6)", "cell": {"name": "cell 2, site 145", "atoms_with_no_defect": "In30 Ga6 Zn36 O90", "side_Å": 12.76, "film's_density_g/cm³": 6.14}, "charge": "−1", "hydrogen_is": "H on metal", "metals_about_the_vacant_site_in_the_perfect_film": "In3", "atoms_within_4_Å_of_the_defect_or_described_below,_by_their_numbers_in_this_cell,_xyz_in_Å": "the vacant site: 0.63 2.28 0.81; H 161: 0.00 0.00 0.00; In 3: 1.08 -0.09 1.45; In 23: 0.17 1.95 -1.02; In 2: -0.83 -1.35 -1.34; In 17: 2.54 2.92 1.59; In 20: -0.43 4.35 0.45; O 118: -1.10 0.68 -2.10; O 128: 1.18 4.51 1.97; O 122: -0.99 0.32 2.41; O 101: 1.07 2.00 3.46; O 102: 2.34 -1.37 0.21; O 78: -2.53 -1.04 -0.03; O 79: 2.88 0.90 1.61; Zn 44: -2.59 0.44 1.21; O 115: -0.39 -2.91 0.15; O 141: 0.88 -1.66 -2.46; O 103: 2.04 1.13 -2.13; O 74: 3.28 3.72 -0.21; O 90: -0.62 3.93 -1.75; O 119: 1.08 -1.82 2.72; O 156: -2.81 2.18 0.38; In 8: 2.84 -1.04 -1.88; Ga 34: -0.77 1.40 3.98; Zn 41: -2.20 -2.78 0.90; O 98: -2.00 4.67 1.81; In 21: 1.60 -3.26 1.05; Zn 46: 3.03 2.92 -2.07; In 25: 1.12 4.03 4.32; In 7: -0.87 -1.61 3.55", "about_this_form": ["A wider search in r²SCAN has since found a lower form at this site and charge.", "In r²SCAN this form's highest filled level lies over the conduction edge or within 0.3 eV of it, so in a larger cell the band may take its electrons.", "Its H is bonded as at charge +1, and metals nearby trap the two further electrons. Except in Ga-rich films with no In, such forms nearly always lie over their site's form at +1 in HSE06, even with the Fermi level at the conduction edge.", "The film doesn't go back once this defect is undone, so its changes include a lasting rearrangement."], "atoms": [{"line": "O 1s of atom 101", "is": "the most changed O within 4 Å", "neighbours_(and_how_many_O_each_metal_has)": "Zn at 1.91 Å (3 O), Ga at 2.00 Å (5 O), In at 2.20 Å (7 O), In at 2.55 Å (5 O)", "from_the_defect_Å": 2.71, "in_the_perfect_film": "Ga at 1.95 Å (5 O), Zn at 1.98 Å (4 O), In at 2.30 Å (6 O), In at 2.33 Å (7 O)", "moved_from_there_Å": 0.42, "initial-state_shift_in_r²SCAN_eV": 0.19, "of_which_the_change_from_the_perfect_film_eV": 0.31, "shift_with_the_hole_eV": {"r²SCAN": 0.07, "LAK": 0.06, "HSE06": 0.09}}, {"line": "In 3d of atom 3", "is": "the nearest metal to an H on metal", "neighbours": "O at 2.06, 2.15, 2.18 and 2.32 Å; H at 1.81 Å; nearest metal Zn at 3.10 Å", "from_the_defect_Å": 1.81, "in_the_perfect_film": "O at 2.14, 2.14, 2.21, 2.21, 2.23 and 2.30 Å; nearest metal In at 3.08 Å", "moved_from_there_Å": 0.57, "initial-state_shift_in_r²SCAN_eV": 0.51, "of_which_the_change_from_the_perfect_film_eV": 0.56, "shift_with_the_hole_eV": {"r²SCAN": 0.24, "LAK": 0.24, "HSE06": 0.23}}, {"line": "In 3d of atom 23", "is": "a metal with a share of the trapped electrons", "neighbours": "O at 2.09, 2.25 and 2.32 Å; H at 2.21 Å; nearest metal In at 2.88 Å", "from_the_defect_Å": 1.92, "in_the_perfect_film": "O at 2.07, 2.12, 2.12, 2.20 and 2.20 Å; nearest metal Zn at 3.14 Å", "moved_from_there_Å": 0.55, "s_electrons_gained_in_r²SCAN": 0.16, "initial-state_shift_in_r²SCAN_eV": 0.59, "of_which_the_change_from_the_perfect_film_eV": 0.68, "shift_with_the_hole_eV": {"r²SCAN": -0.13, "LAK": -0.11, "HSE06": -0.15}}, {"line": "In 3d of atom 20", "is": "a metal with a share of the trapped electrons", "neighbours": "O at 2.10, 2.11, 2.23 and 2.25 Å; nearest metal In at 2.88 Å", "from_the_defect_Å": 2.35, "in_the_perfect_film": "O at 2.09, 2.16, 2.17, 2.18 and 2.31 Å; nearest metal Zn at 3.20 Å", "moved_from_there_Å": 0.19, "s_electrons_gained_in_r²SCAN": 0.07, "initial-state_shift_in_r²SCAN_eV": 0.4, "of_which_the_change_from_the_perfect_film_eV": 0.1, "shift_with_the_hole_eV": {"r²SCAN": -0.12, "LAK": -0.17, "HSE06": -0.15}}], "other_atoms_within_4_Å": {"columns": "the atom (and its neighbours), its distance from the defect in Å, its initial-state shift in r²SCAN, and the change in that from the perfect film, in eV", "rows": ["In 2 (5 O and 1 H, was 6 O) 2.08 0.07 0.36", "In 17 (5 O) 2.16 0.10 0.06", "O 118 (In2Ga) 2.47 -0.18 0.08", "O 128 (In3Zn) 2.58 0.43 0.06", "O 122 (In2GaZn) 2.63 0.53 0.17", "O 102 (In3Zn, was In3) 2.72 -0.53 -0.19", "O 78 (In2Zn2) 2.74 -0.13 0.08", "O 79 (In2Zn) 2.76 -0.08 0.04", "Zn 44 (4 O) 2.89 -0.31 0.23", "O 115 (In2Zn2) 2.94 -0.15 -0.17", "O 141 (In2Zn) 3.10 -0.42 0.04", "O 103 (In2GaZn) 3.16 0.36 -0.28", "O 74 (InZn3) 3.18 0.14 0.17", "O 90 (In2Zn2, was In2Zn) 3.29 -0.31 0.02", "O 119 (In4) 3.44 0.43 -0.23", "O 156 (InZn2) 3.46 -0.21 0.17", "In 8 (6 O, was 5 O) 3.56 -0.23 -0.42", "Ga 34 (5 O) 3.58 0.38 0.26", "Zn 41 (4 O) 3.66 0.01 -0.02", "O 98 (In2Zn2) 3.69 -0.21 -0.01", "In 21 (6 O, was 5 O) 3.78 -0.50 -0.60", "Zn 46 (4 O) 3.79 -0.23 -0.22", "In 25 (7 O) 3.95 0.24 0.04", "In 7 (5 O) 4.00 0.59 0.08"]}, "initial-state_shifts_in_r²SCAN_of_the_cell's_89_O": {"mean_change_from_the_perfect_film_of_the_15_within_4_Å_eV": 0.02, "greatest_eV": {"here": 0.63, "at_the_same_sites_in_the_perfect_film": 0.75}, "number_over_+0.8_eV": {"here": 0, "at_the_same_sites_in_the_perfect_film": 0}}, "rough_addition_to_the_shifts_beside_the_defect_if_it_were_alone,_with_no_background_or_free_carriers,_as_a_point_charge_in_the_film's_calculated_static_permittivity_eV": -0.19, "mean_seconds_for_one_hole_on_16_vCPUs,_with_the_last_two_starting_from_r²SCAN's_orbitals": {"the start in PBEsol": 206, "r²SCAN": 357, "LAK": 451, "HSE06": 2256}, "run_times": ["r²SCAN ground state, with core levels and field gradients, in VASP, 2 runs (162 atoms): 599 to 719 s each on 16 vCPUs (AMD EPYC).", "single points with a core hole in r²SCAN, then LAK, then HSE06, in VASP, 4 runs (162 atoms): 2,913 to 3,633 s each on 16 vCPUs (AMD EPYC, Intel Xeon).", "LAK ground state, with core levels and field gradients, in VASP (162 atoms): 845 s on 16 vCPUs (Intel Xeon).", "HSE06 ground state, with core levels and field gradients, in VASP (162 atoms): 3,953 s on 16 vCPUs (AMD EPYC)."]}